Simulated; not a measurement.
{"formula": "YMg2Pt", "space_group": "Cmcm", "property": "surface energy and work function", "of": {"face": "(0 1 0)", "termination": "Y, with 2 Mg at 0.94 Å beneath it as cut"}, "method": {"name": "r²SCAN on a slab", "program": "dft", "known_error": "In our r²SCAN tests, work functions were 0.2 eV too low on average and up to 0.7 (37 faces of 16 crystals), and five elements' mean surface energies within 21% of measurement; compounds' are untested."}, "notes": ["The surface stress is rough: in our test on one face of a metal, it went from 0.8 to 1.9 N/m with the mesh and the thickness.", "The cut breaks 23.1 Y–Mg (3.39 Å), 5.8 Mg–Mg (3.20 Å) and 5.8 Y–Pt (2.97 Å) bonds per nm², for the two new faces together.", "The slab is bare and stoichiometric. A learned potential (PET-OMat) chose its cut and starting positions, from which r²SCAN relaxed it. A reconstruction may have been missed, and no other thickness was tried.", "The values leave out spin–orbit coupling."], "structure": {"cell": {"a": 4.189, "b": 10.077, "c": 8.26}, "sites": [["Y", "4c", 0, 0.0595, 0.25], ["Mg", "8f", 0, 0.3477, 0.0553], ["Pt", "4c", 0, 0.7645, 0.25]], "relaxed_in": "r²SCAN", "starting_structure": "a calculated one from the Alexandria database", "slab": {"atoms": 24, "thickness_A": 15.1, "surface_cell": {"a": 4.19, "b": 8.26, "gamma": 90.0}}}, "values": {"surface_energy_J_per_m2": 0.98, "work_function_eV": 2.91, "tensile_surface_stress_averaged_over_directions_N_per_m": 0.9, "outer_atoms_move_out_from_slab_middle_A": {"Y": -0.07}}, "ground_state": {"method": "r²SCAN", "program": "dft", "energy_above_hull_meV_per_atom": 9, "magnetic_order": "none"}, "run_times": {"this_property": ["The learned potential PET-OMat, first guess at the structure, which DFT may not use (8 atoms): 7 s on 4 vCPUs (AMD EPYC).", "The learned potential PET-OMat, screening and relaxations of candidate slabs, 3 runs (at most 112 atoms): from 29 s (1 face) to 2.8 min (13 faces) on 16 vCPUs (AMD EPYC), summing to 3.8 min.", "r²SCAN relaxation in a fixed cell, 2 runs (cell with vacuum): 80 s (24 atoms, 45 k-points, 4 steps) and 98 s (16 atoms, 81 k-points, 5 steps) on 4 vCPUs (Intel Xeon).", "r²SCAN single point, 2 runs: 18 s (8 atoms, 1,183 k-points) and 2.3 min (24 atoms, 91 k-points, cell with vacuum) on 4 vCPUs.", "r²SCAN single point, 2 runs: 17 s (8 atoms, 1,352 k-points) and 19 s (16 atoms, 169 k-points, cell with vacuum) on 16 vCPUs.", "r²SCAN relaxation in a fixed cell (40 atoms, 20 k-points, cell with vacuum, 5 steps): 68 s on 16 vCPUs (Intel Xeon).", "r²SCAN single point, 2 runs: 50 s (8 atoms, 1,302 k-points) and 62 s (40 atoms, 42 k-points, cell with vacuum) on 16 vCPUs (Intel Xeon).", "Together these used 2.3 vCPU-hours.", "These runs were for 3 cuts of its faces together."]}}